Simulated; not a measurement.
{"formula": "LaZn5Ga7", "space_group": "Imm2", "property": "plasma frequency and Fermi velocity", "method": {"name": "r²SCAN", "program": "The DFT code and BoltzTraP2 26.3.1", "known_error": "In our tests on 28 metals, its plasma frequencies missed the measured ones by 13% in the median and were mostly too high, most of all in the magnets Fe and FeSn, at 1.7 and 2.6 times the measured."}, "notes": ["BoltzTraP2 interpolated the bands from 2811 irreducible k-points. The sums over the Fermi surface are at 300 K, without spin–orbit coupling. The plasma frequency is Drude's, unscreened. All electrons are taken to have one mean free path λ, which isn't calculated. Correlations that make electrons heavier are left out."], "structure": {"cell": {"a": 5.621, "b": 8.969, "c": 8.982}, "sites": [["La", "2a", 0, 0, 0], ["Zn", "2b", 0, 0.5, 0.2771], ["Zn", "8e", 0.2488, 0.2527, 0.2473], ["Ga", "2a", 0, 0, 0.3531], ["Ga", "2a", 0, 0, 0.6447], ["Ga", "2b", 0, 0.5, 0.7155], ["Ga", "4d", 0, 0.2923, 0.4962], ["Ga", "4d", 0, 0.3534, 0.9973]], "relaxed_in": "r²SCAN", "starting_structure": "a calculated one from the Alexandria database"}, "values": {"plasma_frequency_eV": 6.19, "rms_fermi_velocity_1e5_m_per_s": 8.65, "resistivity_times_mean_free_path_1e-16_ohm_m2": 11.8, "lowest_plasma_frequency_eV": 6.1, "highest_plasma_frequency_eV": 6.3, "resistivity_times_mean_free_path_along_best_axis_1e-16_ohm_m2": 11.5, "resistivity_times_mean_free_path_along_worst_axis_1e-16_ohm_m2": 12.3}, "ground_state": {"method": "r²SCAN", "program": "dft", "energy_above_hull_meV_per_atom": 101, "magnetic_order": "none"}, "notes_on_the_results": {"notes": ["The plasma frequency is 6.30 eV along c, 6.17 along a and 6.10 along b, with a root mean square of 6.19. On their own k-mesh, these sums have 0.34 states per eV and atom at the Fermi level.", "The resistivity times λ is 11.5 × 10⁻¹⁶ Ω m² along c, 11.7 along a and 12.3 along b, with a harmonic mean of 11.8."]}, "run_times": {"this_property": ["r²SCAN single point with band energies, 10 runs (13 atoms, 180 k-points): from 13 s (bands at 59 k-points) to 94 s (bands at 1,406 k-points) on 16 vCPUs, summing to 8.1 min.", "BoltzTraP2, band interpolation and Boltzmann transport, 5 runs (13 atoms, 8 bands): from 11 s (59 irreducible k-points) to 59 s (2,811 irreducible k-points) on 4 vCPUs, summing to 1.9 min.", "Together these used 2.3 vCPU-hours."]}}